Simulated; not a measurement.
{"formula": "Cs2Pt(CN)4Cl2", "space_group": "C2/c", "property": "spin–orbit splittings at the band edges", "method": {"name": "r²SCAN with spin–orbit coupling", "program": "dft", "known_error": "In our tests on 11 semiconductors with no atom heavier than tellurium, r²SCAN's split-off energies were typically 5% under the measured ones (in Carrier and Wei, arXiv:cond-mat/0403409), while its gaps are usually too narrow, and its spin splittings have had only one test against measurement (Sakano et al., arXiv:1205.3005)."}, "notes": ["The bands, and so the gap, were made self-consistent with spin–orbit coupling, with no atom moved.", "The crystal has an inversion, which with time reversal keeps every level twofold, so no band's spins are split.", "Coordinates of k are in the reciprocal axes of the conventional cell.", "The remaining notes are on the crystal's structure and ground state.", "In our tests on compounds of Rh, Ir, Pd, Pt or Au with oxygen or a halogen, the gap in r²SCAN was typically 30 to 50% narrower than HSE06's, which may itself be too wide."], "structure": {"cell": {"a": 18.145, "b": 7.351, "c": 12.287, "beta": 132.38}, "sites": [["Cs", "8f", 0.176, 0.4966, 0.04], ["Pt", "4a", 0, 0, 0], ["C", "8f", 0.0627, 0.1794, 0.6645], ["C", "8f", 0.1208, 0.0233, 0.5251], ["N", "8f", 0.1011, 0.2851, 0.7586], ["N", "8f", 0.1918, 0.0437, 0.5437], ["Cl", "8f", 0.0758, 0.244, 0.1688]], "relaxed_in": "r²SCAN", "starting_structure": "a calculated one from the Open Quantum Materials Database"}, "values": {"r²SCAN_gap_without_the_coupling_eV": 3.04, "r²SCAN_gap_with_the_coupling_eV": 2.99, "valence_top_at": "zone-boundary point k = (0.5, 0.5, 0)", "conduction_bottom_at": "Γ", "valence_spin_splitting_meV": 0, "valence_spin_splitting_coefficient_α_eV_Å": 0, "conduction_spin_splitting_meV": 0, "conduction_spin_splitting_coefficient_α_eV_Å": 0}, "ground_state": {"method": "r²SCAN", "program": "dft", "energy_above_hull_meV_per_atom": 345, "magnetic_order": "none"}, "notes_on_the_results": {"notes": ["Without the coupling, the valence edge at the zone-boundary point k = (0.5, 0.5, 0) has three levels within 125 meV. With it, the second pair of levels there lies 82 meV lower than the first, and the third 271 meV lower. The closest fit to one threefold level has a split-off energy of 213 meV. That doesn't count as a value, since without the coupling another level lies only 128 meV beyond them, and may be among those pairs.", "Without the coupling, the conduction edge isn't a threefold level that lies clear of the other bands, so it gets no split-off energy."]}, "run_times": {"this_property": ["r²SCAN+SOC single point with band energies (26 atoms, 18 k-points, with a search for the band edges over many further k-points): 24 s on 16 vCPUs (AMD EPYC)."]}}